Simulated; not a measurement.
{"formula": "RhPt6Cu", "space_group": "C2/m", "property": "Bader charges", "method": {"name": "r²SCAN, with Bader's analysis of the density", "program": "our DFT code", "known_error": "In our tests on over 100 crystals, our DFT code's and VASP's mean charges of an element differed by 0.01 e in the median, and by about 0.3 e at most, in perchlorates, where our DFT code's match a calculation with all the electrons."}, "notes": ["A Bader charge is not an oxidation state: in a salt it's usually smaller, and in an alloy it also counts how the atoms share the space.", "Our own script averages the atoms' charges, and gives any maximum of the density on a bond between two like atoms of a non-metal or metalloid to those atoms.", "Electrons between the atoms, as in an electride, count as an atom's unless the density has a maximum there.", "The values leave out spin–orbit coupling.", "The remaining notes are on the crystal's structure and ground state.", "The magnetic orders were compared without spin–orbit coupling, which is strong on Rh, and can change which is lowest.", "r²SCAN can give a metal moments that are too large, or that the real one lacks, and can choose the wrong order."], "values": {"mean_charges_e": {"Rh": 0.29, "Pt": -0.13, "Cu": 0.47}, "mean_basin_volumes_Å3": {"Rh": 13.4, "Pt": 15.7, "Cu": 10.0}}, "structure": {"cell": {"a": 8.712, "b": 3.889, "c": 7.772, "beta": 116.6}, "sites": [["Rh", "2a", 0, 0, 0], ["Pt", "4i", 0.2479, 0, 0.8709], ["Pt", "4i", 0.2501, 0, 0.378], ["Pt", "4i", 0.4993, 0, 0.2521], ["Cu", "2c", 0, 0, 0.5]], "relaxed_in": "r²SCAN", "starting_structure": "a calculated one from the Alexandria database"}, "ground_state": {"method": "r²SCAN", "program": "our DFT code", "energy_above_hull_meV_per_atom": 28, "magnetic_order": "ferromagnetic"}, "run_times": {"this_property": ["Our DFT code, r²SCAN single point with Bader charges (8 atoms, 810 k-points, spin-polarised): 90 s on 16 vCPUs (Intel Xeon)."]}}